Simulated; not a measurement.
{"formula": "NaLiScF5", "space_group": "C2/c", "property": "refractive index and optical absorption", "method": {"name": "r²SCAN by independent particles, moved to HSE06's gap, without excitons, local fields, phonons or spin–orbit coupling", "program": "dft", "known_error": "In our tests on 54 crystals with direct gaps over 1.2 eV, it missed the refractive index measured below the gap by 3% on average, while Abbe numbers were about a quarter too high, and absorption near the edge was often only half the measured."}, "notes": ["The onsets rest on HSE06's gap, which is too narrow in such halides, and leave out excitons, which lower a real edge and so take back part of that error. In our tests on five, that gap lay from 1.5 eV under the measured edge of absorption to 0.3 above it.", "The remaining notes are on the crystal's structure and ground state.", "The gap of a halide in r²SCAN is typically 25 to 35% too narrow, by our tests."], "structure": {"cell": {"a": 6.59, "b": 9.185, "c": 7.523, "beta": 112.89}, "sites": [["Na", "4e", 0, 0.3483, 0.25], ["Li", "4e", 0, 0.6864, 0.25], ["Sc", "4a", 0, 0, 0], ["F", "4e", 0, 0.089, 0.25], ["F", "8f", 0.1231, 0.1899, 0.6278], ["F", "8f", 0.1869, 0.4401, 0.9273]], "relaxed_in": "r²SCAN", "starting_structure": "a calculated one from the Alexandria database"}, "values": {"refractive_index_at_long_wavelengths": 1.4, "electronic_permittivity": 1.96, "refractive_index_at_589_nm": 1.41, "refractive_index_at_589_nm_by_polarisation": {"along c": 1.39, "along b": 1.41, "perpendicular to the bc plane": 1.42}, "birefringence_at_long_wavelengths": 0.028, "birefringence_at_589_nm": 0.029, "abbe_number": 84, "onset_of_direct_absorption_at_1_per_μm_eV": 9.31, "onset_above_band_gap_eV": 0.18, "onset_of_direct_absorption_at_10_per_μm_eV": 9.45, "direct_absorption_at_589_nm_per_μm": 0, "efficiency_of_an_ideal_solar_cell_0.5_μm_thick_by_direct_absorption_percent": 0.0}, "ground_state": {"method": "r²SCAN", "program": "dft", "energy_above_hull_meV_per_atom": 26, "magnetic_order": "none"}, "notes_on_the_results": {"notes": ["Every transition is moved up by 1.67 eV, which makes the least direct gap 9.13 eV, as in HSE06. That is also its band gap.", "The transition across r²SCAN's least direct gap, at Γ, is forbidden or nearly so: its Kane energy 2|p|²/m is under 0.01 eV. The first transition at that point whose mean Kane energy is 1 eV or more lies 0.90 eV higher.", "Some polarisation reaches 1 per μm at 9.29 eV, and at 9.37 eV all of them do, a spread of 0.08 eV. The first polarisation lies at 12° from a and the last nearly perpendicular to the ab plane, 85° apart.", "Up to 16 eV, the mean ε₂, smoothed by 0.1 eV, has peaks of 2.0 at 9.8 eV and 2.6 at 12.1 eV."]}, "run_times": {"this_property": ["HSE06 single point with band energies (16 atoms, 24 k-points, bands at 2 k-points): 13 s on 16 vCPUs (Intel Xeon).", "r²SCAN single point with independent-particle optics (16 atoms, 100 k-points, 121 bands, k·p interpolation between the k-points): 48 s on 4 vCPUs (Intel Xeon).", "r²SCAN single point with independent-particle optics (16 atoms, 100 k-points, 1 k-point for the optics, 45 empty bands): 46 s on 4 vCPUs (Intel Xeon).", "Together these used 9.7 vCPU-minutes."]}}